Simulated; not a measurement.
{"property": "XPS core-level shifts at a defect", "host": "wurtzite ZnO", "formula": "ZnO", "space_group": "P6_3mc", "defect": "Cu on a site of Zn next to Sn on a site of Zn", "symbol": "Cu_Zn–Sn_Zn(+1)", "charge": 1, "series": ["Core-level shifts of Sn in wurtzite ZnO", "Core-level shifts of the host's atoms around a guest on a site of Zn next to Sn on a site of Zn in wurtzite ZnO"], "method": "Every value is calculated by DFT, and not measured, in the plane-wave PAW program VASP 6.6.1. The cell has 140 sites, on a lattice from r²SCAN in our DFT code, with one mean-value k-point, a cutoff of 410 eV, a finer grid for the density than usual and the PAW files Cu, O, Sn_d and Zn. The start is the lowest state of this charge in an earlier search of many sites, shapes and spins, in r²SCAN and HSE06. Its relaxation is in the meta-GGA r²SCAN, as a closed shell. That state's bonds, charges and core levels are used to choose at most three atoms, within 5.5 Å of the defect. On that structure, r²SCAN, the screened hybrid HSE06 and the GGA PBEsol give each one's binding energy as the difference of two total energies (ΔSCF), without and with a whole core hole. Its electron leaves the cell, the valence electrons relax, and the atoms and the other core electrons are held. The hole has no spin, and there is no spin–orbit coupling. Such an energy holds a constant of the PAW file, so only its shift is given, from a reference in the same supercell. Our own code aligns each cell with the perfect one by its far atoms' core levels, and takes out the potential of a charged defect's images, as Kumagai and Oba's point charges (Phys. Rev. B 89, 195205) in the crystal's calculated static permittivity. Bader charges are from critic2, with the smooth valence density summed in the whole density's basins, so they can differ from all-electron ones. The warm-ups start from neutral atoms' density, which in a charged cell draws a harmless warning from VASP's mixer (BRMIX).", "definitions": "A positive shift is to a higher binding energy. It's that between two peaks of one sample, with one Fermi level, in the limit of few defects. A defect that moves the Fermi level also moves all the peaks together, which isn't counted. A charged defect's own potential is counted, with no screening by free carriers or by a nearby defect of the other sign. The initial-state part is from the Kohn–Sham core level in the ground state, and the screening part is the rest, which is negative where the electrons screen the hole better than at the reference. The final state is the one that an SCF with a closed shell reached, and there are no satellites, widths or intensities. Few atoms lie beside a dilute defect, so a shift doesn't show that its peak could be seen. A small v is a vacancy.", "lab_check": "This method missed its lab check, whose mark was a mean miss of 25%. On 36 shifts of a host's atom with one or two known bonds changed, r²SCAN's mean miss was 0.63 eV, or 56% of the measured shifts' mean size (59% in HSE06 and 52% in PBEsol). Of the 34 that were measured at 0.3 eV or more, it gave 33 the right sign and 1 almost no shift, but it gave the smaller shift of Si–H in silicon the wrong sign. All are lines of O, C, Si, Ge or As, so no metal's line was checked, and none was measured at a lone defect in a bulk crystal. They are of the same bond at a surface, at an interface or in a film, where its strain, screening and charge differ. Our shift was too large in 13 of the 14 where our defect was charged (mostly O–H), and too small in 15 of the 22 where it was neutral. On 6 shifts between two forms of a guest, mostly in heavily doped or implanted samples, r²SCAN's mean miss was 2.55 eV (89%), with every sign right. Most of that miss is from two shifts in SiO₂ between forms of opposite charge, which it made about 2.5 times too large.", "known_error": "In our tests in r²SCAN, a cell about twice as large moved 35 shifts at 16 charged defects by a mean 0.02 eV (1.5% of their mean size) and at most 0.08, and 12 shifts at 6 neutral ones by a mean 0.04 eV (6%) and at most 0.15, at a deep defect in silicon. A cutoff of 600 eV with harder PAW files for the light elements moved 20 shifts by a mean 0.01 eV (0.7%). Like atoms' core levels in the perfect cells differ by up to 0.04 eV, and mostly by under 0.01, so a shift of under 0.1 eV means little. Searching 61 defects again, with three times the random moves, found a lower state at 7 of their 183 stable charges (4%).", "notes": ["Cu's own line isn't given, as no lone form of Cu was calculated as its reference."], "lines": [{"line": "Sn 3d", "atom": "Sn1", "which": "the defect's own Sn", "neighbours_in_r²SCAN": "4 O at 1.95 to 2.04 Å", "Bader_charge_in_r²SCAN_e": 2.31, "against": "the line of Sn_Zn(+2) in the same crystal", "note": "With the hole the far atoms feel only part of the charge that they do of a hole in the perfect crystal (68% in r²SCAN and 69% in PBEsol). So some charge may have fallen towards that hole, or another final state may lie close by, and this shift is less sure.", "shift_eV": {"r²SCAN": -0.77, "HSE06": -0.75, "PBEsol": -0.7}, "agreement_between_methods": "The three methods agree on the sign. They span 0.07 eV, or 9% of their mean size.", "parts_in_r²SCAN_eV": {"initial_state": -0.6, "screening": -0.17}, "alignment_and_images_included_in_r²SCAN_eV": -0.35, "reference_sites_in_r²SCAN": [{"neighbours": "4 O at 1.97 to 1.99 Å", "Bader_charge_e": 2.32}]}, {"line": "O 1s", "atom": "O5", "which": "the O whose bonds the defect changes most, or one of several such, which is on or near a site of its own, 2.0 Å from the nearest part of the defect", "neighbours_in_r²SCAN": "1 Sn at 1.95 Å, 2 Zn at 2.01 Å and 1 Cu at 2.31 Å", "Bader_charge_in_r²SCAN_e": -1.24, "against": "the line of O in the perfect crystal", "shift_eV": {"r²SCAN": 0.88, "HSE06": 0.97, "PBEsol": 0.81}, "agreement_between_methods": "The three methods agree on the sign. They span 0.16 eV, or 18% of their mean size.", "parts_in_r²SCAN_eV": {"initial_state": 1.07, "screening": -0.19}, "alignment_and_images_included_in_r²SCAN_eV": 0.52, "reference_sites_in_r²SCAN": [{"neighbours": "4 Zn at 1.97 to 1.98 Å", "Bader_charge_e": -1.27}]}, {"line": "O 1s", "atom": "O6", "which": "of the O at and around the defect, the one with the largest initial-state shift, which is on or near a site of its own, 2.0 Å from the nearest part of the defect", "neighbours_in_r²SCAN": "1 Sn at 1.98 Å and 3 Zn at 2.05 to 2.10 Å", "Bader_charge_in_r²SCAN_e": -1.26, "against": "the line of O in the perfect crystal", "shift_eV": {"r²SCAN": 1.18, "HSE06": 1.36, "PBEsol": 1.08}, "agreement_between_methods": "The three methods agree on the sign. They span 0.28 eV, or 23% of their mean size.", "parts_in_r²SCAN_eV": {"initial_state": 1.37, "screening": -0.19}, "alignment_and_images_included_in_r²SCAN_eV": 0.51, "reference_sites_in_r²SCAN": [{"neighbours": "4 Zn at 1.97 to 1.98 Å", "Bader_charge_e": -1.27}]}], "structure_in_r²SCAN": {"shape": "One Sn lies on a 4-fold site of Zn, with 4 O at 1.95 to 2.04 Å. One Cu lies 0.55 Å from a 4-fold site of Zn, with 4 O at 1.89 to 2.35 Å. Those two atoms are 3.52 Å apart.", "largest_force_eV_per_Å": 0.03, "triplet_above_the_closed_shell_at_this_structure_and_k_point_eV": 1.05, "nearest_and_most_shifted_atoms": {"columns": "atom, x, y and z (Å from the defect's middle), Bader charge (e), and initial-state shift (eV; O 1s, Sn 3d and Zn 2p) from its own site in the perfect crystal, or for one of the defect's own atoms from its reference", "rows": ["Sn1 0.994 0.575 1.336 +2.31 -0.60", "Cu2 -0.994 -0.575 -1.336 +0.73 –", "O3 -0.530 -2.368 -1.709 -1.24 +0.20", "O4 -2.313 0.728 -1.699 -1.24 +0.22", "O5 -0.664 -0.381 0.947 -1.24 +1.07", "O6 1.039 2.510 0.899 -1.26 +1.37", "O7 2.691 -0.356 0.900 -1.26 +1.37", "O8 1.042 0.601 3.374 -1.28 +1.25", "O9 1.035 0.598 -1.492 -1.27 +0.23", "Zn10 -2.216 -3.145 -1.075 +1.27 +0.23", "Zn11 -3.829 -0.344 -1.064 +1.27 +0.24", "Zn12 -2.198 0.615 -3.661 +1.27 +0.24", "Zn13 -0.573 -2.211 -3.674 +1.27 +0.23", "O14 -0.577 -0.329 -4.285 -1.27 +0.27", "Zn15 0.995 0.576 -3.524 +1.27 +0.45", "Zn16 2.696 -0.362 -1.196 +1.26 +0.55", "Zn17 -0.639 3.486 1.567 +1.27 +0.64", "Zn18 2.703 -2.301 1.557 +1.27 +0.64", "Zn19 4.369 0.625 1.551 +1.28 +0.63", "Zn20 2.729 3.473 1.550 +1.28 +0.62"]}, "references": {"Sn_Zn(+2)": "One Sn lies on a 4-fold site of Zn, with 4 O at 1.97 to 1.99 Å."}, "primitive_cell_Å": ["3.2354 0.0000 0.0000", "-1.6177 2.8020 0.0000", "0.0000 0.0000 5.2115"], "supercell_matrix": [[2, 4, -1], [1, -3, -1], [-4, -3, -1]], "nearest_image_Å": 12.4}, "run_times": ["r²SCAN relaxation in VASP, with core levels and a triplet's single point, 2 runs (140 atoms): 1,095 to 2,456 s each on 16 vCPUs (AMD EPYC, Intel Xeon).", "r²SCAN relaxation of the perfect cell in VASP, with core levels (140 atoms): 606 s on 16 vCPUs (AMD EPYC).", "r²SCAN single point in VASP, and its Bader charges in critic2, 3 runs (140 atoms): 429 to 678 s each on 16 vCPUs (AMD EPYC).", "r²SCAN single points without a core hole and with each, in VASP, from a semilocal warm-up, 3 runs (140 atoms): 648 to 1,880 s each on 16 vCPUs (AMD EPYC, Intel Xeon).", "HSE06 single point without a core hole, in VASP, from a semilocal warm-up, 3 runs (140 atoms): 999 to 1,988 s each on 16 vCPUs (AMD EPYC, Intel Xeon).", "HSE06 single point with a core hole, in VASP, from a semilocal warm-up, 5 runs (140 atoms): 1,555 to 3,222 s each on 16 vCPUs (AMD EPYC).", "PBEsol single points without a core hole and with each, in VASP, from a semilocal warm-up, 3 runs (140 atoms): 402 to 1,569 s each on 16 vCPUs (AMD EPYC).", "PBEsol single point without a core hole, in VASP, from a semilocal warm-up (140 atoms): 241 s on 16 vCPUs (AMD EPYC)."]}